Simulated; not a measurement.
{"formula": "Rh2ZnAl8", "space_group": "C2/m", "property": "orbital make-up of the electronic states", "method": {"name": "r²SCAN, with Löwdin's projections of the states", "program": "our DFT code", "known_error": "In our tests on 61 crystals, our DFT code and VASP agreed within 0.05 eV on a centre and 1 point on a share nine times in ten, but another choice of orbitals often changes a share by 10 to 60% of itself, and typically moves a centre by 0.1 eV, or by 0.3 for an early metal's d and 0.7 for a metal's p."}, "notes": ["Our DFT code projects the states on free atoms' orbitals, made orthogonal by Löwdin's method, and our own script averages over energy, so counts and shares are approximate.", "A shell's centre is the mean energy of the middle 80% of its filled states, over all its element's atoms, and its marks are the means around their 10% and 90% points. Its count includes its share of the bonds, so a formally empty shell has one too.", "In our tests against measurement (in arXiv:1505.05245 and arXiv:2007.11150), r²SCAN put the d states of Zn and Cd 1.6 to 3.2 eV too high.", "Energies are from the Fermi level, and states are counted down to −12 eV, or −17 for Zn 3d and Al 3p. A shell may have gaps between its marks, so its centre is a mean and needn't be a level. Weight in a distant band can pull a mark far out, and the centre too.", "Densities of states are of both spins, and are converged to about 5%, except beside narrow peaks and in dips. Those at the Fermi level are averaged over about 0.1 eV, so beside a steep edge they take in its tail.", "The rest of the states lies in shells that aren't named, such as most elements' outer s, or in no orbital, as between the atoms. Most metals' empty p shells aren't projected on, so their neighbours' counts and shares take in part of that weight."], "values": {"filled_shells": {"Rh 4d": {"electrons_per_atom": 8.5, "centre_eV": -3.3, "lower_mark_eV": -5.1, "upper_mark_eV": -1.7}, "Zn 3d": {"electrons_per_atom": 9.9, "centre_eV": -7.93, "lower_mark_eV": -8.2, "upper_mark_eV": -7.4}, "Al 3p": {"electrons_per_atom": 2.2, "centre_eV": -4.1, "lower_mark_eV": -8.4, "upper_mark_eV": -0.8}}, "states_at_the_fermi_level_per_eV_per_atom": 0.21, "mean_states_per_eV_per_atom_in_ranges_from_the_fermi_level": {"−1.5 to 0 eV": 0.36, "−0.3 to 0 eV": 0.23, "0 to 0.3 eV": 0.19, "0 to 1.5 eV": 0.23}, "shares_at_the_fermi_level_percent": {"Al 3p": 59, "Rh 4d": 15, "Zn 3d": 1, "the rest": 25}, "states_at_the_fermi_level_per_eV_per_atom_of_its_element": {"Rh 4d": 0.17, "Zn 3d": 0.012, "Al 3p": 0.17}}, "structure": {"cell": {"a": 6.917, "b": 13.821, "c": 4.723, "beta": 131.95}, "sites": [["Rh", "4g", 0, 0.3405, 0], ["Zn", "2a", 0, 0, 0], ["Al", "4h", 0, 0.104, 0.5], ["Al", "4i", 0.4347, 0, 0.6872], ["Al", "8j", 0.2464, 0.3184, 0.7515]], "relaxed_in": "r²SCAN", "starting_structure": "a calculated one from the Alexandria database"}, "ground_state": {"method": "r²SCAN", "program": "our DFT code", "energy_above_hull_meV_per_atom": 51, "magnetic_order": "none"}, "notes_on_the_results": {"notes": ["Within 1.5 eV of the Fermi level the density of states, per eV and atom and averaged over about 0.1 eV, is highest (0.47) at the lower end of that range. Within 1.5 eV of the Fermi level it is lowest (0.19) at +0.15 eV."]}, "run_times": {"this_property": ["Our DFT code, r²SCAN single point with density of states (11 atoms, 8×8×8 k-mesh, 15×15×15 k-mesh for the density of states): 39 s on 16 vCPUs (AMD EPYC)."]}}